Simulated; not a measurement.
{"formula": "GaAs", "space_group": "F-43m", "property": "point defect", "of": {"defect": "Cd on Ga's site"}, "method": {"name": "r²SCAN supercell at one k-point, searched from several starting structures in PBEsol, corrected for its size, and set against HSE06's band edges, with the energies of the states that are stable or nearly so from a larger supercell of 128 atoms", "program": "VASP 6.6.1, with our DFT code for the band edges and the permittivity, and pydefect 0.10.1 for the correction", "known_error": "Twenty-four acceptors' levels were 0.26 eV from measured ones on average, and mostly too deep; formation energies were 0.5 eV off for Schottky and Frenkel pairs, nearly all in halides, and a like calculation of neutral oxygen vacancies was 0.8 eV off; those tests had no larger supercell, with which 21 acceptors' error fell from 0.22 to 0.16 eV."}, "notes": ["Charges from +1 to −1 were calculated, in a supercell of 54 atoms whose images lie 12.0 Å apart. There, at one mean-value k-point, away from Γ, VASP relaxed eight defect structures with PBEsol, and then, with r²SCAN, the best at each charge that the defect held. A relaxation stops, often at its first step in the second functional, once it is predicted to gain under 4 meV more in the first or 8 meV in the second, and that gain is counted. One that runs out of steps may have up to 50 meV left. The size correction (after Kumagai and Oba) uses a static permittivity of 13.6.", "Only the nearest neighbours are listed, so longer bonds may be left out."], "values": {"host_band_gap_eV": 1.35, "stable_charges": [0, -1], "transition_levels": [{"charges": "0/-1", "above_valence_band_eV": 0.03, "below_conduction_band_eV": 1.32, "kind": "shallow acceptor"}], "formation_energy_with_fermi_level_at_valence_band_top_eV": {"0": 0.98, "-1": 1.01}, "formation_energy_with_fermi_level_in_mid_gap_eV": 0.33, "growth_for_these_energies": {"favours_the_defect": "most", "chemical_potentials_from_elements_at_0_K_eV": {"Cd": -0.23, "Ga": -0.8}, "in_equilibrium_with": ["solid Cd₃As₂ from the Materials Project", "solid CdAs₂ from the Materials Project"]}}, "measured": ["Measured on GaAs (F-43m): defect level above the valence band 0.0347 eV (for Cd, acceptor, Ga site).", "Measured on GaAs (F-43m): defect level above the valence band 0.03 eV (for Cd, simple acceptor).", "Measured on GaAs (zincblende, F-43m): defect level above the valence band 0.035 eV (for Cd, acceptor).", "Measured on GaAs (zincblende, F-43m): defect level above the valence band 0.035 eV (for Cd, acceptor, Ga site)."], "structure": {"cell": {"a": 5.666}, "sites": [["Ga", "4a", 0, 0, 0], ["As", "4c", 0.25, 0.25, 0.25]], "relaxed_in": "r²SCAN", "starting_structure": "a measured one from the Crystallography Open Database"}, "ground_state": {"method": "r²SCAN", "program": "our DFT code", "energy_above_hull_meV_per_atom": 0, "magnetic_order": "none"}, "notes_on_the_results": {"notes": ["Aligned by the mean electrostatic potential, HSE06's valence-band top lies 0.16 eV below r²SCAN's, and its conduction-band bottom 0.25 eV above r²SCAN's, whose gap is 0.94 eV with the supercell's settings. Unless it is said below, a deep level stays put while those edges move, so its depth changes by that edge's shift.", "With r²SCAN, VASP also relaxed the states that are stable or nearly so in a larger supercell, of 128 atoms whose images lie 16.0 Å apart, and corrected them likewise. That changed their energies by −0.07 eV at −1. The results include those changes, while the structures and any other state's energy are the first cell's. Counting from the valence-band top, the first cell alone gave (0/−1) shallow, about 0.031 eV from the valence-band top by a hydrogen-like model.", "The level (0/−1) is shallow: no deeper state of its hole was found by a search that began in PBEsol, and a hydrogen-like model with a calculated band mass of 0.41 free-electron masses binds it by roughly 0.031 eV.", "At a charge of −1, it has 4 As at 2.57 Å, where Ga had 4 As at 2.45 Å.", "With the Fermi level less than 0.34 eV below the conduction-band bottom its energy is below zero, so it would form until it had pushed the Fermi level back.", "The functionals r²SCAN, HSE06 and DD-RSH-CAM agree that this defect can turn negative (an acceptor level), and that it is stable at a charge of 0 and −1. A level counts here however deep it is, and needn't dope the crystal. No level has a value in two of them. These results aren't independent: each hybrid starts from r²SCAN's structures and spins and tries no other charge, and r²SCAN takes HSE06's band edges.", "Across a series of dopants on Ga's site in this crystal, r²SCAN, HSE06 and DD-RSH-CAM mostly agree on the trend of the levels that all three give as values. Among 19 dopants, 142 pairs of those levels have the same charges and lie at least 5% of the gap apart in some functional, and all three put 128 of these pairs in the same order. That leaves out any level that one of them doesn't settle, on which they may agree less. On whether a dopant can turn positive, negative, both or neither anywhere in the gap, they agree for 26 of the 29 whose stable charges all three give.", "The remaining notes are on the crystal's structure and ground state.", "At its size, the gap in r²SCAN is typically 20 to 40% too narrow, by our tests, and can be under half the real one."]}, "run_times": {"this_property": ["Our DFT code, r²SCAN single point (2 atoms, 6×6×6 k-mesh): 3 s on 4 vCPUs (AMD EPYC).", "Our DFT code, HSE06 single point with band energies (2 atoms, 7×7×7 k-mesh, bands at 1 k-point): 8 s on 16 vCPUs (AMD EPYC).", "Our DFT code, r²SCAN single point with band energies (2 atoms, 7×7×7 k-mesh, bands at 4 k-points): 4 s on 4 vCPUs (AMD EPYC).", "Our DFT code, r²SCAN DFPT Γ-point phonons, permittivity and Born charges with their ground state (2 atoms, 8×8×8 k-mesh, further k-points of its own for the field's response): 16 s on 4 vCPUs (Intel Xeon).", "pydefect, finite-size charge corrections, 8 runs: 2 s each on 4 vCPUs (AMD EPYC), summing to 16 s.", "Its runs, timed or not, include those on the perfect crystal, and any on an element, but not those behind its hull of competing phases."]}}